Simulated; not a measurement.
{"formula": "Ag2V3TeS6", "space_group": "Amm2", "property": "magnetic ordering temperature, exchange couplings and magnons", "method": {"name": "r²SCAN linear response, with a classical Monte Carlo", "program": "The DFT code and UppASD 6.0.2"}, "notes": ["The spins are turned slightly, with all the electrons free to relax, and the energy is mapped on E = −Σ J e·e over pairs of unit vectors, so a positive J favours parallel spins.", "The response is on a k-mesh of 250 points, with 252 empty bands and a smearing of 0.1 eV.", "The model leaves out anisotropy, which can hold a collinear order against a small gain.", "The Curie–Weiss temperature is much rougher than an ordering temperature, and can have the wrong sign where couplings compete.", "A coupling's neighbours are the number of such pairs that an atom of its first site has, on average.", "An element's sites are numbered as they come in the structure.", "The values leave out spin–orbit coupling.", "The remaining notes are on the crystal's structure and ground state.", "Without a U, r²SCAN can turn an insulating sulfide or selenide with moments into a metal, as r²SCAN did GaV₄S₈ in our tests, though most such metals had no gap in HSE06 either."], "caution": "Some of these results are doubtful; see the notes after them.", "structure": {"cell": {"a": 8.027, "b": 9.622, "c": 5.583}, "sites": [["Ag", "4d", 0, 0.1693, 0], ["V", "2b", 0.5, 0, 0.1785], ["V", "4e", 0.5, 0.1698, 0.6939], ["Te", "2a", 0, 0, 0.5242], ["S", "4c", 0.3281, 0, 0.5224], ["S", "8f", 0.3174, 0.1676, 0.0219]], "relaxed_in": "r²SCAN", "starting_structure": "a measured one from the Crystallography Open Database"}, "values": {"neel_temperature_K": null, "mean_field_temperature_K": null, "curie_weiss_temperature_K": -185, "model_keeps_the_order": false, "magnon_bandwidth_meV": null, "mean_spins_with_what_they_induce_μB": {"V1": 0.7, "V2": 0.53}, "chief_couplings": [{"pair": "V1–V2", "distance_Å": 3.16, "neighbours": 2, "spins": "opposed", "J_meV": -13.0}, {"pair": "V1–V2", "distance_Å": 3.18, "neighbours": 2, "spins": "parallel", "J_meV": -4.0}, {"pair": "V1–V2", "distance_Å": 3.31, "neighbours": 2, "spins": "opposed", "J_meV": -4.6}, {"pair": "V1–V2", "distance_Å": 8.63, "neighbours": 2, "spins": "opposed", "J_meV": 0.6}, {"pair": "V1–V2", "distance_Å": 8.63, "neighbours": 8, "spins": "half opposed", "J_meV": 0.0}, {"pair": "V2–V2", "distance_Å": 3.19, "neighbours": 2, "spins": "opposed", "J_meV": -4.0}, {"pair": "V2–V2", "distance_Å": 3.27, "neighbours": 1, "spins": "parallel", "J_meV": -9.7}, {"pair": "V2–V2", "distance_Å": 5.56, "neighbours": 2, "spins": "opposed", "J_meV": -3.3}, {"pair": "V2–V2", "distance_Å": 5.56, "neighbours": 2, "spins": "opposed", "J_meV": -1.7}, {"pair": "V1–V1", "distance_Å": 5.58, "neighbours": 2, "spins": "parallel", "J_meV": -3.2}]}, "ground_state": {"method": "r²SCAN", "program": "dft", "energy_above_hull_meV_per_atom": 0, "magnetic_order": "antiferromagnetic"}, "notes_on_the_results": {"notes": ["With all its spins parallel, the crystal lies 10 meV per spin above this order in r²SCAN, which is far less than in the model. So its spins don't follow the model, and none of these values can be relied on.", "In this calculation it is a metal.", "All of one atom's couplings add up to: V1 +41.1, V2 +19.0 meV. In such a sum each counts as positive where it favours this order. The model fades them out between 7 and 14 Å, and each sum is of the faded ones, though the chief couplings are given whole. Couplings that aren't listed change these sums markedly. In the model, parallel spins lie 38 meV per spin above this order, with the structure held.", "Cooled in UppASD, the model ends in a spiral or canted state, 0.08 meV per spin below this order. That gain is 0.6% of the cooled state's energy. In that state the V1–V2 pairs at 3.16 Å that are opposed in this order have a mean cosine of −0.84, and the V2–V2 pairs at 3.27 Å that are parallel in this order have a mean cosine of +0.48.", "In a classical Monte Carlo (UppASD) the cooled state orders at 54 K, against 110 K in mean field. Since that state isn't the collinear order that was calculated, neither of its temperatures is given as a value. Couplings from small turns may not hold so far from the calculated order, so they suggest only that turning some spins would lower it. Its layers or chains are hardly coupled, or their couplings cancel, and a lone layer or chain of such spins never quite orders. So the Monte Carlo's figure is only an estimate: the temperature at which the order spreads across the finite sample that was simulated, or across one of its layers. Whether and where the real crystal orders would depend on its anisotropy and on quantum fluctuations, which are left out.", "The remaining notes are on the crystal's structure and ground state.", "The crystal's relaxation began in space group P-62m with 12 atoms in the primitive cell, and didn't keep that symmetry.", "DFT often gives a metal weak moments that the real one lacks, so this one's may not be real.", "The ground state's Fermi level lies about 0.3 eV below a gap of about 0.6 eV, with 2 holes between them for every 24 atoms."]}, "run_times": {"this_property": ["r²SCAN single point (24 atoms, 54 k-points, spin-polarised, light settings): 39 s on 16 vCPUs (AMD EPYC).", "r²SCAN single point with exchange couplings (24 atoms, 250 k-points, spin-polarised): 50 min on 32 vCPUs (AMD EPYC).", "UppASD, classical Heisenberg Monte Carlo temperature scan with the model's ground state (6 spins and 458 couplings per cell, supercells of some thousands of spins): 30 s on 16 vCPUs (Intel Xeon).", "Together these used 27 vCPU-hours."]}}